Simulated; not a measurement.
{"what": "the Ti 2p and N 1s XPS lines at a defect", "defect": "a vacancy of N", "place": "1.1 Å inside the electrode from interface 1", "stack": "orthorhombic Hf₀.₅Zr₀.₅O₂ between TiN(111) electrodes with 5.6 more O per nm²", "series": ["XPS lines: The electrode's outermost N site at interface 1, in a stack of orthorhombic Hf₀.₅Zr₀.₅O₂ between TiN(111) electrodes with 5.6 more O per nm², by what takes it", "XPS lines: A vacancy of N, in a stack of orthorhombic Hf₀.₅Zr₀.₅O₂ between TiN(111) electrodes with 5.6 more O per nm², by its depth"], "model": "The clean cell has 374 atoms and an area of 160 Å², with sides of 15.2 and 10.5 Å. It repeats the electrode and the oxide with no vacuum, so it's a shorted capacitor with two interfaces, whose outer planes of metal are 18.1 Å apart. The electrode is 7 atomic planes of rock-salt TiN(111), ending in Ti. It's strained by +1.6% and +1.3% in the plane, to fit the oxide, which has r²SCAN's lattice. The oxide has 9 O atoms beyond its formula for each interface. Its interior is polarised across the layers, from interface 2 towards interface 1, and its planes of Hf and Zr alternate. From interface 1 to 2, its planes of 12 cations have 20, 24, 25, 24, 24, 24 and 21 O atoms before, between and after them. The oxide's first layer at interface 1 is polarised the other way, which makes a head-to-head wall about 5 Å in, with an extra O atom. The learned potential PET-MAD annealed its faces from 2200 K, with springs that kept the electrode whole and the layers from mixing. r²SCAN took the lowest of 3 such stacks, tried 14 local disturbances on it (none of the last round lowered it by over 0.06 eV), and relaxed its atoms and period. It is one model, and a real interface has many structures. The Zr atoms at the head-to-head wall can trap electrons, which then count in the charge state of a defect beside them.", "method": "XPS binding energies by ΔSCF in VASP 6.6.1, with plane waves to 420 eV and PAW potentials, in the meta-GGA r²SCAN, the meta-GGA LAK and the GGA PBEsol, each self-consistent. A binding energy is the total energy with one core electron taken from one atom, less the ground state's, with the atoms held. The valence electrons relax about the hole. The hole is spherical and has no spin, and the other core electrons are frozen, so there are no multiplets, spin–orbit splittings, satellites or widths. The structures were relaxed beforehand in our DFT code's r²SCAN. The runs have the one k-point (¼, ¼, 0), 0.2 eV of Gaussian smearing and no spin. The electron goes to the Fermi level, so the cell stays neutral. The hole's periodic images are removed by this study's own model of a Gaussian charge between grounded plates, with the oxide's calculated optical permittivity. The metal's electrons screen the hole, partly on its own atom, whose gain is counted in the bands within about 1 eV of the Fermi level. Holes are made only in the metal and within about 5.5 Å of it, since in so small a cell a further one and its images can pull the oxide's conduction band down to the Fermi level. The defect has the lowest form that a search found near its site, from starts that were built by rule or proposed by learned potentials. It's named as it was built, and its bonds show what it became. Only a few of the added and near atoms have a hole. Most near ones were picked for a bond to an added atom or for the largest change of their potential in our DFT code, so they aren't typical. The Fermi level sets its charge. Its own images are removed by that model too, with the static permittivity and a charge that is fitted to the far atoms' levels. The PAW files are Hf_sv_GW, N, O, Ti_sv and Zr_sv. Where mixing didn't settle, a run went on by direct minimisation, and any error from FEXCP is that first try's.", "known_errors": "Against measurements, this study's HSE06 values (r²SCAN's at metals) were off on average by 0.32 eV (28.4%) in 55 shifts of atoms at interfaces or defects (with the right sign in 50 of the 51 of 0.3 eV or more), 0.33 eV (12.1%) in 16 shifts between layers (with the right sign in 16 of the 16 of 0.3 eV or more) and 0.42 eV (42% of a typical shift of 1 eV) in 38 lines counted from another element's or from a metal's Fermi level. Our marks are 25% with nine right signs in ten for each of the first two groups, and 0.5 eV for the third. By those, the first misses. Without GeO₂'s values, whose miss led us to change Ge's PAW file, the first group was 0.29 eV (26.6%) off, and the first misses. 49 more measured values have no calculated one. A measured peak's assignment to a bonding is itself often inferred, and some were measured on another shell, as Ga's and Ge's 3d. As a test of the frozen core, HSE06's shifts between gas molecules were set against all-electron ΔSCF in PySCF: Ti 2p was, in one shift, 0.29 eV (7%) too large; N 1s was, on average over 5 shifts, 0.07 eV (2%) off. The oxide's binding energies include this model's interface dipole, and are probably too high: against 18 measurements, such stacks' barriers for electrons in our DFT code's HSE06 were 0.8 eV off on average (25%) with oxidised interfaces and 1.3 eV (42%) with stoichiometric ones, mostly too low. In r²SCAN, in two stacks on Ru, a 4 × 4 mesh of k-points lowered the metal's line by 0.12 to 0.13 eV, which can be most of a metal atom's shift, and six of the oxide's by up to 0.06 eV (6% of a shift of 1 eV). In four stacks, twice the area moved eight of the oxide's lines by −0.07 to +0.12 eV. It raised most those whose hole draws part of an electron into the oxide, as happens where the barrier is low. ", "notes": ["The oxide's first layer at interface 1 is polarised the other way, which makes a head-to-head wall about 5 Å in, with an extra O atom. The Zr atoms at the head-to-head wall can trap electrons, which then count in the charge state of a defect beside them."], "conventions": "A shift is positive where the binding energy is higher, and counts from a layer's mean line in the clean stack: Ti 2p and N 1s from that of the electrode. A mean line is that of the layer's regular inner atoms, with their mean initial state and the mean screening of up to three of them. In the oxide they are those 3 to 5.5 Å from the metal, which screens them more than it would a thick film, and so unevenly that this zero is uncertain by a few tenths of an eV. A shift's initial-state part is that of the core's Kohn–Sham level in the ground state, and its final-state part is the rest, which comes from how the hole is screened. Each binding energy is calculated as a difference from the same line in a gas, and put on an absolute scale by the measured Ti 2p₃/₂ at 465.4 eV in TiCl₄ (as given in Kahk, Faraday Discuss., 236, 364, 2022) and N 1s at 405.56 eV in NH₃ (as given in Huang, J. Chem. Theory Comput., 20, 7990, 2024). A shift uses no measured value. Bader charges are our DFT code's, in r²SCAN, without the hole. Atoms keep their numbers in the clean stack. A depth counts from the plane that divides two layers, which an interface's own atoms can lie on either side of. Added atoms follow the last. A change is an atom's binding energy with the defect, less its own in the clean stack. Places in Å count from the defect's centre, with z across the layers.", "mean_lines_of_the_clean_stack": [{"line": "Ti 2p", "layer": "electrode", "inner_atoms": 40, "of_which_a_hole_counts_in_the_mean": 1, "shift_eV": "the zero", "Ti 2p₃/₂ binding energy from the Fermi level, eV": {"r²SCAN": 455.15, "LAK": 455.02, "PBEsol": 455.59}, "standard_deviation_of_their_initial_state_shifts_in_PBEsol_eV": 0.03}, {"line": "N 1s", "layer": "electrode", "inner_atoms": 20, "of_which_a_hole_counts_in_the_mean": 1, "shift_eV": "the zero", "N 1s binding energy from the Fermi level, eV": {"r²SCAN": 396.98, "LAK": 396.9, "PBEsol": 397.24}, "standard_deviation_of_their_initial_state_shifts_in_PBEsol_eV": 0.02}], "the_same_atoms_in_the_clean_stack": [{"atom": "Ti123", "place": "in the electrode's outer plane at interface 1", "bonds_angstrom": {"N102": 2.053, "N103": 2.067, "N118": 2.07, "O145": 2.166, "O141": 2.172, "O144": 2.293}, "bader_charge": 1.76, "Ti 2p shift, eV": {"r²SCAN": -0.2, "LAK": -0.22, "PBEsol": -0.16}, "parts_of_PBEsol's_shift_eV": {"initial_state": 0.06, "final_state": -0.22}, "Ti 2p₃/₂ binding energy from the Fermi level, eV": {"r²SCAN": 454.95, "LAK": 454.8, "PBEsol": 455.43}}, {"atom": "N63", "place": "3.5 Å into the electrode from the electrode's outer plane at interface 2", "bonds_angstrom": {"Ti100": 2.141, "Ti43": 2.142, "Ti58": 2.147, "Ti81": 2.152, "Ti85": 2.153, "Ti42": 2.158}, "bader_charge": -1.82, "N 1s shift, eV": {"r²SCAN": 0.02, "LAK": 0.02, "PBEsol": 0.02}, "parts_of_PBEsol's_shift_eV": {"initial_state": 0.02, "final_state": 0.0}, "N 1s binding energy from the Fermi level, eV": {"r²SCAN": 397.0, "LAK": 396.92, "PBEsol": 397.25}}], "with_the_defect": [{"place": "1.1 Å into the electrode from the electrode's outer plane at interface 1", "atoms_with_a_hole": [{"atom": "Ti123", "which": "2.0 Å from the defect's centre", "place": "in the electrode's outer plane at interface 1", "bonds_angstrom": {"N118": 2.111, "N103": 2.113, "O145": 2.147, "O141": 2.185, "O144": 2.247, "Ti122": 2.892}, "bader_charge": 1.34, "Ti 2p shift, eV": {"r²SCAN": -0.53, "LAK": -0.54, "PBEsol": -0.48}, "parts_of_PBEsol's_shift_eV": {"initial_state": -0.29, "final_state": -0.19}, "Ti 2p₃/₂ binding energy from the Fermi level, eV": {"r²SCAN": 454.62, "LAK": 454.48, "PBEsol": 455.12}, "change_eV": {"r²SCAN": -0.33, "LAK": -0.32, "PBEsol": -0.32}, "parts_of_PBEsol's_change_eV": {"initial_state": -0.34, "final_state": 0.02}}, {"atom": "N63", "which": "3.0 Å from the defect's centre", "place": "3.5 Å into the electrode from the electrode's outer plane at interface 2", "bonds_angstrom": {"Ti85": 2.133, "Ti100": 2.136, "Ti81": 2.136, "Ti43": 2.136, "Ti42": 2.144, "Ti58": 2.144}, "bader_charge": -1.85, "N 1s shift, eV": {"r²SCAN": 0.11, "LAK": 0.11, "PBEsol": 0.1}, "parts_of_PBEsol's_shift_eV": {"initial_state": 0.09, "final_state": 0.01}, "N 1s binding energy from the Fermi level, eV": {"r²SCAN": 397.09, "LAK": 397.01, "PBEsol": 397.34}, "change_eV": {"r²SCAN": 0.09, "LAK": 0.08, "PBEsol": 0.08}, "parts_of_PBEsol's_change_eV": {"initial_state": 0.07, "final_state": 0.01}}], "near_atoms_angstrom": {"Ti122": [0.01, -1.67, 1.13], "Ti123": [-1.45, 0.83, 1.15], "Ti127": [1.45, 0.88, 1.13], "Ti85": [-0.01, 1.8, -1.23], "Ti81": [-1.57, -0.93, -1.24], "Ti84": [1.58, -0.94, -1.22], "O361": [1.52, -0.84, 2.35], "N67": [1.52, 0.84, -2.39], "N63": [-1.5, 0.85, -2.42], "N62": [0.0, -1.77, -2.41], "O145": [0.0, 1.79, 2.41], "N103": [-1.5, 2.61, 0.02], "N118": [-3.02, 0.0, 0.0], "N106": [3.02, -0.05, 0.03], "N107": [1.52, 2.61, 0.0], "N105": [1.51, -2.62, 0.0], "N101": [-1.5, -2.65, 0.01]}, "PBEsol's initial-state changes of the near atoms' lines, with no hole, eV": {"Ti122 2p": -0.3, "Ti123 2p": -0.34, "Ti127 2p": -0.33, "Ti85 2p": -0.22, "Ti81 2p": -0.25, "Ti84 2p": -0.25, "O361 1s": 0.03, "N67 1s": 0.07, "N63 1s": 0.07, "N62 1s": 0.07, "O145 1s": 0.08, "N103 1s": -0.04, "N118 1s": -0.06, "N106 1s": -0.05, "N107 1s": -0.04, "N105 1s": -0.04, "N101 1s": -0.02}}], "agreement_of_the_functionals_on_the_changes": {"margin": 0.1, "all methods": {"on_each_atom's_sign": {"agree": 1, "disagree": 0, "too_close_to_tell": 1}, "on_each_pair's_order": {"agree": 1, "disagree": 0}}, "LAK against r²SCAN": {"on_each_atom's_sign": {"agree": 1, "disagree": 0, "too_close_to_tell": 1}, "on_each_pair's_order": {"agree": 1, "disagree": 0}, "mean_difference": 0.0, "mean_absolute_difference_as_percent_of_the_mean_size": 4.8, "mean_absolute_difference_in_changes_between_atoms_as_percent_of_their_mean_size": 4.8}, "PBEsol against r²SCAN": {"on_each_atom's_sign": {"agree": 1, "disagree": 0, "too_close_to_tell": 1}, "on_each_pair's_order": {"agree": 1, "disagree": 0}, "mean_difference": 0.0, "mean_absolute_difference_as_percent_of_the_mean_size": 4.8, "mean_absolute_difference_in_changes_between_atoms_as_percent_of_their_mean_size": 4.8}}, "median minutes for one hole on 32 CPUs, with each functional starting from the last one's orbitals": {"PBEsol": 28.0, "r²SCAN": 24.8, "LAK": 23.7}, "run_times": ["single points of the ground state in VASP, in PBEsol, then r²SCAN, then LAK, 2 runs (373 to 374 atoms): 4,543 to 4,852 s each on 32 vCPUs (AMD EPYC).", "single points with a core hole in VASP, in PBEsol, then r²SCAN, then LAK, 6 runs (373 to 374 atoms): 2,944 to 5,229 s each on 32 vCPUs (AMD EPYC, Intel Xeon)."]}